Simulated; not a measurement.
{"formula": "Sr3Ga2N4", "space_group": "Pnna", "property": "infrared spectrum", "method": {"name": "r²SCAN, from the harmonic vibrations at Γ and the Born charges", "program": "dft", "known_error": "In our tests of r²SCAN on 200 measured infrared and Raman lines of 41 crystals, half of the frequencies were within 1.6% and nine in ten within 7%, soft ones worst, but no intensity was compared with a measurement."}, "notes": ["By symmetry, the optical modes are 12Ag + 13B1g + 15B2g + 14B3g, seen in Raman spectra alone; 12B1u + 14B2u + 13B3u, seen in infrared spectra alone; and 12Au, seen in neither.", "Only a few kinds of bond are examined in naming a mode's motion, so it may also stretch others.", "The lines are at their harmonic, transverse frequencies. Stability away from Γ wasn't calculated. Intensities are areas, averaged over directions and for a mole of the formula as it's written. A relative one has the largest as 100, and is null where symmetry forbids the line. Brackets give the direction of the field that is absorbed. Only the main shares of the kinetic energy are given.", "The remaining notes are on the crystal's structure and ground state.", "The gap in r²SCAN is typically 20 to 30% too narrow, by our tests."], "caution": "The crystal's structure or ground state is in some doubt; see the notes after the results.", "structure": {"cell": {"a": 5.943, "b": 10.257, "c": 9.535}, "sites": [["Sr", "4c", 0.25, 0, 0.0959], ["Sr", "8e", 0.1093, 0.1545, 0.4126], ["Ga", "4c", 0.25, 0, 0.7704], ["Ga", "4d", 0.6612, 0.25, 0.25], ["N", "8e", 0.0079, 0.0955, 0.6684], ["N", "8e", 0.1254, 0.6469, 0.6245]], "relaxed_in": "r²SCAN", "starting_structure": "a measured one from the Crystallography Open Database"}, "values": {"infrared_active_lines": 39, "strongest_line_cm-1": 398, "its_intensity_km_per_mol": 1673, "total_intensity_km_per_mol": 8262, "highest_polar_longitudinal_frequency_cm-1": 647, "lines": [{"frequency_cm-1": 35, "symmetry": "B2g", "relative_intensity": null, "raman_active": true, "kinetic_energy": "Sr 76%, Ga 17%"}, {"frequency_cm-1": 40, "symmetry": "B2u (∥ b)", "relative_intensity": 4, "raman_active": false, "kinetic_energy": "Sr 58%, Ga 27%, N 16%"}, {"frequency_cm-1": 55, "symmetry": "Au", "relative_intensity": null, "raman_active": false, "kinetic_energy": "Sr 77%, Ga 17%"}, {"frequency_cm-1": 69, "symmetry": "B3u (∥ a)", "relative_intensity": 0, "raman_active": false, "kinetic_energy": "Sr 98%"}, {"frequency_cm-1": 75, "symmetry": "B2u (∥ b)", "relative_intensity": 0, "raman_active": false, "kinetic_energy": "Sr 70%, Ga 16%"}, {"frequency_cm-1": 82, "symmetry": "B3g", "relative_intensity": null, "raman_active": true, "kinetic_energy": "Sr 85%"}, {"frequency_cm-1": 86, "symmetry": "B2g", "relative_intensity": null, "raman_active": true, "kinetic_energy": "Ga 50%, Sr 35%"}, {"frequency_cm-1": 88, "symmetry": "Ag", "relative_intensity": null, "raman_active": true, "kinetic_energy": "Sr 93%"}, {"frequency_cm-1": 90, "symmetry": "B3g", "relative_intensity": null, "raman_active": true, "kinetic_energy": "Sr 78%, Ga 17%"}, {"frequency_cm-1": 91, "symmetry": "B2u (∥ b)", "relative_intensity": 2, "raman_active": false, "kinetic_energy": "Sr 90%"}, {"frequency_cm-1": 94, "symmetry": "B2g", "relative_intensity": null, "raman_active": true, "kinetic_energy": "Sr 80%"}, {"frequency_cm-1": 100, "symmetry": "B1g", "relative_intensity": null, "raman_active": true, "kinetic_energy": "Sr 91%"}, {"frequency_cm-1": 100, "symmetry": "B1u (∥ c)", "relative_intensity": 4, "raman_active": false, "kinetic_energy": "Sr 96%"}, {"frequency_cm-1": 102, "symmetry": "Ag", "relative_intensity": null, "raman_active": true, "kinetic_energy": "Sr 67%, Ga 22%"}, {"frequency_cm-1": 104, "symmetry": "B3u (∥ a)", "relative_intensity": 4, "raman_active": false, "kinetic_energy": "Sr 93%"}, {"frequency_cm-1": 112, "symmetry": "B3g", "relative_intensity": null, "raman_active": true, "kinetic_energy": "Sr 67%, Ga 24%"}, {"frequency_cm-1": 113, "symmetry": "B3u (∥ a)", "relative_intensity": 5, "raman_active": false, "kinetic_energy": "Sr 89%"}, {"frequency_cm-1": 115, "symmetry": "B1g", "relative_intensity": null, "raman_active": true, "kinetic_energy": "Sr 78%, Ga 20%"}, {"frequency_cm-1": 120, "symmetry": "B2u (∥ b)", "relative_intensity": 4, "raman_active": false, "kinetic_energy": "Sr 66%, Ga 21%"}, {"frequency_cm-1": 123, "symmetry": "B1u (∥ c)", "relative_intensity": 2, "raman_active": false, "kinetic_energy": "Sr 79%"}, {"frequency_cm-1": 123, "symmetry": "Au", "relative_intensity": null, "raman_active": false, "kinetic_energy": "Sr 94%"}, {"frequency_cm-1": 127, "symmetry": "B2g", "relative_intensity": null, "raman_active": true, "kinetic_energy": "Sr 81%"}, {"frequency_cm-1": 136, "symmetry": "B2u (∥ b)", "relative_intensity": 0, "raman_active": false, "kinetic_energy": "Sr 73%, Ga 23%"}, {"frequency_cm-1": 138, "symmetry": "B2g", "relative_intensity": null, "raman_active": true, "kinetic_energy": "Sr 76%, Ga 18%"}, {"frequency_cm-1": 139, "symmetry": "B3g", "relative_intensity": null, "raman_active": true, "kinetic_energy": "Sr 91%"}, {"frequency_cm-1": 142, "symmetry": "Ag", "relative_intensity": null, "raman_active": true, "kinetic_energy": "Sr 56%, Ga 38%"}, {"frequency_cm-1": 148, "symmetry": "B1g", "relative_intensity": null, "raman_active": true, "kinetic_energy": "Sr 59%, Ga 28%"}, {"frequency_cm-1": 150, "symmetry": "B1g", "relative_intensity": null, "raman_active": true, "kinetic_energy": "Sr 77%"}, {"frequency_cm-1": 151, "symmetry": "Au", "relative_intensity": null, "raman_active": false, "kinetic_energy": "Ga 49%, Sr 42%"}, {"frequency_cm-1": 154, "symmetry": "B3g", "relative_intensity": null, "raman_active": true, "kinetic_energy": "Sr 72%, Ga 20%"}, {"frequency_cm-1": 156, "symmetry": "B2g", "relative_intensity": null, "raman_active": true, "kinetic_energy": "Ga 54%, N 32%"}, {"frequency_cm-1": 159, "symmetry": "B1g", "relative_intensity": null, "raman_active": true, "kinetic_energy": "Sr 48%, Ga 46%"}, {"frequency_cm-1": 160, "symmetry": "Ag", "relative_intensity": null, "raman_active": true, "kinetic_energy": "Sr 54%, Ga 28%, N 18%"}, {"frequency_cm-1": 161, "symmetry": "B1u (∥ c)", "relative_intensity": 21, "raman_active": false, "kinetic_energy": "Ga 48%, Sr 37%, N 15%"}, {"frequency_cm-1": 161, "symmetry": "B3u (∥ a)", "relative_intensity": 0, "raman_active": false, "kinetic_energy": "Sr 95%"}, {"frequency_cm-1": 163, "symmetry": "Au", "relative_intensity": null, "raman_active": false, "kinetic_energy": "Sr 79%"}, {"frequency_cm-1": 166, "symmetry": "B2u (∥ b)", "relative_intensity": 0, "raman_active": false, "kinetic_energy": "Ga 46%, Sr 37%, N 17%"}, {"frequency_cm-1": 171, "symmetry": "B3u (∥ a)", "relative_intensity": 8, "raman_active": false, "kinetic_energy": "Ga 57%, Sr 35%"}, {"frequency_cm-1": 174, "symmetry": "B2g", "relative_intensity": null, "raman_active": true, "kinetic_energy": "Sr 90%"}, {"frequency_cm-1": 176, "symmetry": "Ag", "relative_intensity": null, "raman_active": true, "kinetic_energy": "Sr 73%, Ga 25%"}, {"frequency_cm-1": 180, "symmetry": "B1u (∥ c)", "relative_intensity": 1, "raman_active": false, "kinetic_energy": "Ga 49%, Sr 48%"}, {"frequency_cm-1": 185, "symmetry": "Au", "relative_intensity": null, "raman_active": false, "kinetic_energy": "Ga 41%, Sr 41%, N 18%"}, {"frequency_cm-1": 188, "symmetry": "B3g", "relative_intensity": null, "raman_active": true, "kinetic_energy": "Ga 48%, Sr 46%"}, {"frequency_cm-1": 192, "symmetry": "B1u (∥ c)", "relative_intensity": 5, "raman_active": false, "kinetic_energy": "Sr 70%, Ga 25%"}, {"frequency_cm-1": 198, "symmetry": "B1g", "relative_intensity": null, "raman_active": true, "kinetic_energy": "Ga 61%, Sr 36%"}, {"frequency_cm-1": 198, "symmetry": "B3u (∥ a)", "relative_intensity": 12, "raman_active": false, "kinetic_energy": "Ga 75%, Sr 17%"}, {"frequency_cm-1": 205, "symmetry": "B3g", "relative_intensity": null, "raman_active": true, "kinetic_energy": "Ga 52%, Sr 33%"}, {"frequency_cm-1": 208, "symmetry": "B2u (∥ b)", "relative_intensity": 1, "raman_active": false, "kinetic_energy": "Ga 63%, Sr 23%"}, {"frequency_cm-1": 209, "symmetry": "Ag", "relative_intensity": null, "raman_active": true, "kinetic_energy": "Sr 51%, Ga 42%"}, {"frequency_cm-1": 210, "symmetry": "Au", "relative_intensity": null, "raman_active": false, "kinetic_energy": "Sr 59%, Ga 35%"}, {"frequency_cm-1": 212, "symmetry": "B2g", "relative_intensity": null, "raman_active": true, "kinetic_energy": "Ga 58%, Sr 21%, N 20%"}, {"frequency_cm-1": 215, "symmetry": "B2u (∥ b)", "relative_intensity": 0, "raman_active": false, "kinetic_energy": "N 77%, Sr 20%"}, {"frequency_cm-1": 235, "symmetry": "B1u (∥ c)", "relative_intensity": 1, "raman_active": false, "kinetic_energy": "Ga 79%, N 18%"}, {"frequency_cm-1": 236, "symmetry": "B2g", "relative_intensity": null, "raman_active": true, "kinetic_energy": "N 61%, Sr 22%, Ga 16%"}, {"frequency_cm-1": 237, "symmetry": "B1g", "relative_intensity": null, "raman_active": true, "kinetic_energy": "Ga 83%"}, {"frequency_cm-1": 246, "symmetry": "B3u (∥ a)", "relative_intensity": 1, "raman_active": false, "kinetic_energy": "Ga 74%, N 20%"}, {"frequency_cm-1": 248, "symmetry": "B3g", "relative_intensity": null, "raman_active": true, "kinetic_energy": "Ga 66%, N 17%, Sr 17%"}, {"frequency_cm-1": 261, "symmetry": "B3u (∥ a)", "relative_intensity": 1, "raman_active": false, "kinetic_energy": "N 91%"}, {"frequency_cm-1": 264, "symmetry": "B1g", "relative_intensity": null, "raman_active": true, "kinetic_energy": "N 86%"}, {"frequency_cm-1": 285, "symmetry": "Ag", "relative_intensity": null, "raman_active": true, "kinetic_energy": "N 73%, Ga 22%"}, {"frequency_cm-1": 294, "symmetry": "B2u (∥ b)", "relative_intensity": 0, "raman_active": false, "kinetic_energy": "N 60%, Ga 38%"}, {"frequency_cm-1": 298, "symmetry": "Au", "relative_intensity": null, "raman_active": false, "kinetic_energy": "N 73%, Ga 26%"}, {"frequency_cm-1": 305, "symmetry": "B2g", "relative_intensity": null, "raman_active": true, "kinetic_energy": "N 69%, Ga 30%"}, {"frequency_cm-1": 309, "symmetry": "B3g", "relative_intensity": null, "raman_active": true, "kinetic_energy": "N 86%"}, {"frequency_cm-1": 310, "symmetry": "B1u (∥ c)", "relative_intensity": 3, "raman_active": false, "kinetic_energy": "N 84%"}, {"frequency_cm-1": 331, "symmetry": "Ag", "relative_intensity": null, "raman_active": true, "kinetic_energy": "N 95%"}, {"frequency_cm-1": 334, "symmetry": "B3g", "relative_intensity": null, "raman_active": true, "kinetic_energy": "N 84%"}, {"frequency_cm-1": 338, "symmetry": "B2g", "relative_intensity": null, "raman_active": true, "kinetic_energy": "Ga 78%, N 21%"}, {"frequency_cm-1": 342, "symmetry": "B2u (∥ b)", "relative_intensity": 0, "raman_active": false, "kinetic_energy": "Ga 81%, N 17%"}, {"frequency_cm-1": 345, "symmetry": "B3u (∥ a)", "relative_intensity": 23, "raman_active": false, "kinetic_energy": "N 80%, Ga 16%"}, {"frequency_cm-1": 347, "symmetry": "B1g", "relative_intensity": null, "raman_active": true, "kinetic_energy": "N 97%"}, {"frequency_cm-1": 349, "symmetry": "B1u (∥ c)", "relative_intensity": 36, "raman_active": false, "kinetic_energy": "N 83%, Ga 15%"}, {"frequency_cm-1": 378, "symmetry": "Au", "relative_intensity": null, "raman_active": false, "kinetic_energy": "N 94%"}, {"frequency_cm-1": 398, "symmetry": "B2u (∥ b)", "relative_intensity": 100, "raman_active": false, "kinetic_energy": "N 86%", "motion": "stretches Ga–N"}, {"frequency_cm-1": 404, "symmetry": "B2g", "relative_intensity": null, "raman_active": true, "kinetic_energy": "N 85%", "motion": "stretches Ga–N"}, {"frequency_cm-1": 422, "symmetry": "B1u (∥ c)", "relative_intensity": 21, "raman_active": false, "kinetic_energy": "N 95%", "motion": "stretches Ga–N"}, {"frequency_cm-1": 432, "symmetry": "B3u (∥ a)", "relative_intensity": 46, "raman_active": false, "kinetic_energy": "N 89%", "motion": "stretches Ga–N"}, {"frequency_cm-1": 440, "symmetry": "B2u (∥ b)", "relative_intensity": 72, "raman_active": false, "kinetic_energy": "N 85%", "motion": "stretches Ga–N"}, {"frequency_cm-1": 443, "symmetry": "B3g", "relative_intensity": null, "raman_active": true, "kinetic_energy": "N 90%", "motion": "stretches Ga–N"}, {"frequency_cm-1": 451, "symmetry": "B2g", "relative_intensity": null, "raman_active": true, "kinetic_energy": "N 89%", "motion": "stretches Ga–N"}, {"frequency_cm-1": 454, "symmetry": "Au", "relative_intensity": null, "raman_active": false, "kinetic_energy": "N 92%", "motion": "stretches Ga–N"}, {"frequency_cm-1": 455, "symmetry": "B1g", "relative_intensity": null, "raman_active": true, "kinetic_energy": "N 94%", "motion": "stretches Ga–N"}, {"frequency_cm-1": 472, "symmetry": "B1u (∥ c)", "relative_intensity": 16, "raman_active": false, "kinetic_energy": "N 87%", "motion": "stretches Ga–N"}, {"frequency_cm-1": 475, "symmetry": "Ag", "relative_intensity": null, "raman_active": true, "kinetic_energy": "N 98%", "motion": "stretches Ga–N"}, {"frequency_cm-1": 494, "symmetry": "Au", "relative_intensity": null, "raman_active": false, "kinetic_energy": "N 94%", "motion": "stretches Ga–N"}, {"frequency_cm-1": 496, "symmetry": "B3g", "relative_intensity": null, "raman_active": true, "kinetic_energy": "N 89%", "motion": "stretches Ga–N"}, {"frequency_cm-1": 499, "symmetry": "Ag", "relative_intensity": null, "raman_active": true, "kinetic_energy": "N 87%", "motion": "stretches Ga–N"}, {"frequency_cm-1": 510, "symmetry": "B3u (∥ a)", "relative_intensity": 44, "raman_active": false, "kinetic_energy": "N 91%", "motion": "stretches Ga–N"}, {"frequency_cm-1": 520, "symmetry": "B2g", "relative_intensity": null, "raman_active": true, "kinetic_energy": "N 90%", "motion": "stretches Ga–N"}, {"frequency_cm-1": 528, "symmetry": "B1g", "relative_intensity": null, "raman_active": true, "kinetic_energy": "N 86%", "motion": "stretches Ga–N"}, {"frequency_cm-1": 532, "symmetry": "B1u (∥ c)", "relative_intensity": 27, "raman_active": false, "kinetic_energy": "N 88%", "motion": "stretches Ga–N"}, {"frequency_cm-1": 545, "symmetry": "Au", "relative_intensity": null, "raman_active": false, "kinetic_energy": "N 98%", "motion": "stretches Ga–N"}, {"frequency_cm-1": 552, "symmetry": "Ag", "relative_intensity": null, "raman_active": true, "kinetic_energy": "N 99%", "motion": "stretches Ga–N"}, {"frequency_cm-1": 555, "symmetry": "B2u (∥ b)", "relative_intensity": 0, "raman_active": false, "kinetic_energy": "N 92%", "motion": "stretches Ga–N"}, {"frequency_cm-1": 556, "symmetry": "B3g", "relative_intensity": null, "raman_active": true, "kinetic_energy": "N 90%", "motion": "stretches Ga–N"}, {"frequency_cm-1": 565, "symmetry": "B3u (∥ a)", "relative_intensity": 6, "raman_active": false, "kinetic_energy": "N 98%", "motion": "stretches Ga–N"}, {"frequency_cm-1": 584, "symmetry": "B3g", "relative_intensity": null, "raman_active": true, "kinetic_energy": "N 95%", "motion": "stretches Ga–N"}, {"frequency_cm-1": 591, "symmetry": "B2u (∥ b)", "relative_intensity": 19, "raman_active": false, "kinetic_energy": "N 91%", "motion": "stretches Ga–N"}, {"frequency_cm-1": 592, "symmetry": "B2g", "relative_intensity": null, "raman_active": true, "kinetic_energy": "N 92%", "motion": "stretches Ga–N"}, {"frequency_cm-1": 596, "symmetry": "B1g", "relative_intensity": null, "raman_active": true, "kinetic_energy": "N 92%", "motion": "stretches Ga–N"}, {"frequency_cm-1": 614, "symmetry": "B3u (∥ a)", "relative_intensity": 0, "raman_active": false, "kinetic_energy": "N 88%", "motion": "stretches Ga–N"}, {"frequency_cm-1": 629, "symmetry": "B1u (∥ c)", "relative_intensity": 0, "raman_active": false, "kinetic_energy": "N 99%", "motion": "stretches Ga–N"}, {"frequency_cm-1": 632, "symmetry": "Au", "relative_intensity": null, "raman_active": false, "kinetic_energy": "N 99%", "motion": "stretches Ga–N"}, {"frequency_cm-1": 634, "symmetry": "Ag", "relative_intensity": null, "raman_active": true, "kinetic_energy": "N 100%", "motion": "stretches Ga–N"}, {"frequency_cm-1": 640, "symmetry": "B1g", "relative_intensity": null, "raman_active": true, "kinetic_energy": "N 95%", "motion": "stretches Ga–N"}]}, "ground_state": {"method": "r²SCAN", "program": "dft", "energy_above_hull_meV_per_atom": 0, "magnetic_order": "none"}, "notes_on_the_results": {"notes": ["The Born charges, as means over directions and each element's atoms, are 2.43 for Sr, 2.17 for Ga and −2.90 for N. A line's dipole needn't follow from the mean Born charges, since their principal values run from 1.53 to 3.18 for Ga and from −3.37 to −2.25 for N.", "The remaining notes are on the crystal's structure and ground state.", "Learned potentials relaxed some other structures of this formula and put them higher, and DFT didn't calculate them, so one may still be lower."]}, "run_times": {"this_property": ["r²SCAN DFPT Γ-point phonons, permittivity and Born charges with their ground state (36 atoms, 24 k-points, further k-points of its own for the field's response): 9 s on one H100 GPU.", "r²SCAN DFPT Γ-point phonons with their ground state (36 atoms, 108 k-points): 12 s on one H100 GPU.", "Together these used 21 s of an H100."]}}